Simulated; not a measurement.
{"formula": "BaCu2GeS4", "space_group": "P3_121", "property": "point defect", "of": {"defect": "Ba vacancy"}, "method": {"name": "HSE06 supercell at one k-point, with the atoms held where r²SCAN left them after a search in PBEsol, and corrected for its size", "program": "VASP 6.6.1, with our DFT code for the band gap and the permittivities, and pydefect 0.10.1 for the correction"}, "notes": ["Charges from +2 to −2 were calculated, in a supercell of 72 atoms whose images lie 10.8 Å apart. There, at one mean-value k-point, away from Γ, VASP relaxed 30 defect structures with PBEsol, and then, with r²SCAN, the best at each charge that the defect held. A relaxation stops, often at its first step in the second functional, once it is predicted to gain under 4 meV more in the first or 8 meV in the second, and that gain is counted. One that runs out of steps may have up to 50 meV left. The size correction (after Kumagai and Oba) uses a static permittivity of 10.3 to 10.4 by axis.", "At a charge of 0 or above, the vacancy's holes can bond the anions around it in many ways. So further starting structures brought those anions together, or moved one towards the empty site. The most promising new structures, if any, were also relaxed in r²SCAN, and count where it finds them clearly lower. A still lower one isn't ruled out.", "Each charge's spin was chosen at a k-point that splits degenerate levels, and in PBEsol unless another came close there, so a higher one may be the true one.", "The remaining notes are on the crystal's structure and ground state.", "A measured crystal that otherwise matches it is reported with a distortion to a lower symmetry, which the calculated one lacks.", "r²SCAN puts Cu's and Ag's filled d levels too high, so such a compound's gap is typically 0.6 to 1.1 eV too narrow, and can close."], "caution": "Some of these results are doubtful; see the notes after them.", "structure": {"cell": {"a": 6.229, "c": 15.446}, "sites": [["Ba", "3a", 0.4318, 0, "1/3"], ["Cu", "6c", 0.0684, 0.4218, 0.4221], ["Ge", "3b", 0.2886, 0, "5/6"], ["S", "6c", 0.0461, 0.5306, 0.0528], ["S", "6c", 0.0944, 0.7632, 0.498]], "relaxed_in": "r²SCAN", "starting_structure": "a measured one from the Crystallography Open Database"}, "values": {"host_band_gap_eV": 2.39, "stable_charges": [0, -1, -2], "transition_levels": [{"charges": "0/-1", "above_valence_band_eV": null, "below_conduction_band_eV": null}, {"charges": "-1/-2", "above_valence_band_eV": null, "below_conduction_band_eV": null}]}, "ground_state": {"method": "r²SCAN", "program": "our DFT code", "energy_above_hull_meV_per_atom": 0, "magnetic_order": "none"}, "notes_on_the_results": {"notes": ["VASP then ran HSE06 on four of the defect's structures and on the perfect cell, with the atoms held. Those are the states that were stable in r²SCAN or might become so, and the hybrid hasn't tested any other charge. The valence-band top is the perfect cell's highest level, moved by r²SCAN's step from its k-point to the true top, and the gap of 2.4 eV is HSE06's by our DFT code.", "A carrier that is widely spread in r²SCAN isn't shown to be localised in the hybrid. In so small a cell its exchange with itself and the size correction then make its level too deep, so that isn't settled. In our tests such acceptors came out 0.15 to 0.35 eV deeper than measured.", "As the Fermi level rises through the gap, the defect's charge goes from 0 to −1, then −2. (0/−1) isn't settled, and came out 0.15 eV above the valence-band top and 2.23 eV below the conduction-band bottom. (−1/−2) isn't settled, and came out 0.47 eV above the valence-band top and 1.92 eV below the conduction-band bottom. No positive state was found to be stable in the gap.", "Counting from the valence-band top, the study from r²SCAN's energies, in the same gap, has (0/−1) not settled; (−1/−2) at 0.30 eV. Not all of that study's levels are settled.", "At a charge of −2, its 8 nearest S (at first 3.16 to 3.25 Å away) move about 0.05 Å inwards, and its 6 nearest Cu (at first 3.44 to 3.81 Å away) move by up to 0.2 Å inwards. At a charge of −1, with one unpaired electron and 52% of the atoms' spin on five Cu and two S, its 8 nearest S (at first 3.16 to 3.25 Å away) move about 0.05 Å inwards, and its 6 nearest Cu (at first 3.44 to 3.81 Å away) move about 0.1 Å inwards. At a charge of 0, with two unpaired electrons and 53% of the atoms' spin on five Cu and three S, its 8 nearest S (at first 3.16 to 3.25 Å away) move about 0.05 Å inwards, and its 6 nearest Cu (at first 3.44 to 3.81 Å away) move about 0.1 Å inwards.", "The remaining notes are on the crystal's structure and ground state.", "The crystal's relaxation began in space group P3_1 with 24 atoms in the primitive cell, and ended within 0.03 Å of the higher symmetry of space group P3_121."], "on_the_method": {"known_error": "This sort of defect wasn't checked systematically, but donors' levels deeper than 0.1 eV were 0.3 eV from measured ones on average, and anion vacancies' 0.5 eV."}}, "run_times": {"this_property": ["Our DFT code, r²SCAN single point (24 atoms, 36 k-points): 27 s on 4 vCPUs (Intel Xeon Platinum 8259CL).", "Our DFT code, HSE06 single point with band energies (24 atoms, 36 k-points, bands at 1 k-point): 4.3 min on 16 vCPUs (AMD EPYC).", "Our DFT code, r²SCAN single point with band energies (24 atoms, 50 k-points, bands at 4 k-points): 38 s on 4 vCPUs (Intel Xeon Platinum 8488C).", "Our DFT code, r²SCAN DFPT Γ-point phonons, permittivity and Born charges with their ground state (24 atoms, 50 k-points, further k-points of its own for the field's response): 4.0 min on 16 vCPUs (AMD EPYC).", "pydefect, finite-size charge corrections, 21 runs: 2 to 3 s each on 4 vCPUs, summing to 45 s.", "Its runs, timed or not, include those on the perfect crystal, and the semilocal search for the defect's structures."]}}